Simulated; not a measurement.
{"formula": "Pu2Ti2O5S2", "space_group": "I4/mmm", "property": "plasma frequency and Fermi velocity", "method": {"name": "r²SCAN", "program": "The DFT code and BoltzTraP2 26.3.1", "known_error": "In our tests on 28 metals, its plasma frequencies missed the measured ones by 13% in the median and were mostly too high, most of all in the magnets Fe and FeSn, at 1.7 and 2.6 times the measured."}, "notes": ["BoltzTraP2 interpolated the bands from 16470 irreducible k-points. The sums over the Fermi surface are at 300 K, without spin–orbit coupling. The plasma frequency is Drude's, unscreened. All electrons are taken to have one mean free path λ, which isn't calculated. Correlations that make electrons heavier are left out.", "In reality an actinide's 5f bands are much changed by spin–orbit coupling and by correlation, which are left out, so these figures are only a rough guide wherever those bands reach the Fermi level.", "These are the figures of the magnetic order that is given, and can change much with that order.", "The remaining notes are on the crystal's structure and ground state.", "A partly filled 5f shell has several states in r²SCAN, and a calculation can end in one that is up to 0.1 eV per atom above the lowest, with another gap and another ranking of the magnetic orders.", "r²SCAN puts the filled 5f levels of plutonium too high and the empty ones too low, which can close a gap, and then makes its magnetic order unreliable.", "Without a U, r²SCAN can turn an insulating oxide or halide with moments into a metal.", "r²SCAN can give a metal moments that are too large, or that the real one lacks, and can choose the wrong order."], "caution": "Some of these results are doubtful; see the notes after them.", "structure": {"cell": {"a": 3.841, "c": 22.834}, "sites": [["Pu", "4e", 0, 0, 0.3347], ["Ti", "4e", 0, 0, 0.0787], ["O", "2a", 0, 0, 0], ["O", "8g", 0, 0.5, 0.0982], ["S", "4e", 0, 0, 0.2048]], "relaxed_in": "r²SCAN", "starting_structure": "a calculated one from the Open Quantum Materials Database"}, "values": {"plasma_frequency_eV": 0.58, "rms_fermi_velocity_1e5_m_per_s": 1.79, "resistivity_times_mean_free_path_1e-16_ohm_m2": 290, "lowest_plasma_frequency_eV": 0.07, "highest_plasma_frequency_eV": 0.71, "resistivity_times_mean_free_path_along_best_axis_1e-16_ohm_m2": 195, "resistivity_times_mean_free_path_along_worst_axis_1e-16_ohm_m2": null, "spin_polarisation_of_current_percent": 99}, "ground_state": {"method": "r²SCAN", "program": "dft", "energy_above_hull_meV_per_atom": 0, "magnetic_order": "ferromagnetic", "kind_of_order_is_decided_in_this_method": false}, "notes_on_the_results": {"notes": ["The plasma frequency is 0.71 eV in the ab plane and 0.07 along c, with a root mean square of 0.58.", "The resistivity times λ is 195 × 10⁻¹⁶ Ω m² in the ab plane and 11000 along c, with a harmonic mean of 290. A product of over 999 isn't given as a value, since it is only rough, and the k-mesh's noise can make it far too low.", "The mean plasma frequency is 0.58 eV for the majority spin and 0.04 eV for the minority spin, which add in squares. In these sums the two spins have 0.06 and 0.00 states per eV and atom. With one relaxation time, the current's spin polarisation is 99%, in favour of the majority spin.", "These figures aren't quite converged: between the two densest k-meshes that were used, the lowest, the middle and the highest plasma frequency differ by 0.02, 0.03 and 0.03 eV, and their root mean square by 4%.", "A plasma frequency under 0.2 eV may be mostly the k-mesh's noise.", "In this method it has few carriers, whose number rests on a slight overlap of the bands, so these figures are only rough.", "The remaining notes are on the crystal's structure and ground state.", "The ground state's moments on plutonium are the spins alone, without the orbital moments that spin–orbit coupling brings. The real moments on plutonium, and their order, may be quite different, or they may vanish.", "The magnetic order is undecided, since the lowest states are too close to rank with confidence.", "Spin–orbit coupling takes the ground state's density of states at the Fermi level from 0.07 to 0.60 per eV per atom. So large a change may come from a sharp peak, and is then unreliable."]}, "run_times": {"this_property": ["r²SCAN single point with band energies, 49 runs (11 atoms, 784 k-points, spin-polarised): from 21 s (bands at 65 k-points) to 2.9 min (bands at 659 k-points) on 16 vCPUs, summing to 47 min.", "BoltzTraP2, band interpolation and Boltzmann transport, 5 runs (11 atoms, 11 bands): from 3 s (65 irreducible k-points) to 31 s (2,044 irreducible k-points) on 4 vCPUs (Intel Xeon), summing to 48 s.", "BoltzTraP2, band interpolation and Boltzmann transport, 2 runs (11 atoms, 11 bands): 2.8 min (5,928 irreducible k-points) and 25 min (16,470 irreducible k-points) on 32 vCPUs (Intel Xeon).", "Together these used 27 vCPU-hours."]}}